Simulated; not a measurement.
{"reaction": "[Ru(C₃H₄N₂)(H₂O)₅]³⁺ + e⁻ ⇌ [Ru(C₃H₄N₂)(H₂O)₅]²⁺", "what": "Reduction of Ru(III) with 1 × pyrazole, at a net charge of +3, to Ru(II), with no proton", "ligand": {"name": "pyrazole", "as_a_neutral_molecule": "C₃H₄N₂", "SMILES_without_its_movable_protons,_and_with_its_donors_numbered": "c1cc[n-:1][n:2]1"}, "about": "An equilibrium in water at 25 °C and infinite dilution, of the sort that decides what wet etches, cleans and polishes dissolve and keep in solution. A complex here has one central atom, and is given in its lowest form found, with whatever number of bound waters that has. Ions and ligands are crossed to fill series, so many of these species would really precipitate, polymerise or react further, or form too slowly to be seen, and none of that is considered.", "series": ["Reduction of M(III) with 1 × pyrazole, at a net charge of +3, to M(II), with no proton", "Reduction of Ru(III) with 1 × L, at a net charge of +3, to Ru(II), with no proton", "Reduction of Ru(III) with n × pyrazole, at a net charge of +3, to Ru(II), with no proton", "Reduction of Ru(III) with 1 × pyrazole, at a net charge of q, to Ru(II), with no proton"], "method": {"solvent": "There are two models of the water, both inside a continuum. The fuller one gives each solute 12 explicit outer waters, beyond any that are bound to its centre. The other has no outer waters. The continuum has no hydrogen bonds, and hydrates small or highly charged ions too weakly, so without outer waters a reaction that neutralises charge is often too favourable by many powers of ten.", "structures": "The learned potential OrbMol-v2, with a cheap continuum and corrections from DFT, searched the number of bound waters, the donors, the protons' places, the shape and the conformation. The lowest forms were then relaxed in B3LYP-D4 by PySCF, in C-PCM water with SMD's radii, with def2-SVP on H to F, def2-TZVP on heavier atoms (less the main groups' f functions), and diffuse functions on N, chalcogens and halogens. They were ranked by their free energy in ωB97M-V, the main method, less 8 kJ/mol for each bound water, which is our estimate of its gain from outer waters. The lowest was given outer waters, as were any close second and any likely form with one or two more bound waters, which may last only among outer ones. The lowest of those was then taken, by that method and the potential's vibrations, or by DFT's own where those were in doubt. It's used in every method. The model with no outer waters uses the form from which that cluster was begun, which needn't be its own lowest. Except under its clusters, a species is described below as it is with no outer waters.", "outer_waters": "The learned potential searched about 250 arrangements of the outer waters on that form, and B3LYP-D4 relaxed the whole of the likeliest cluster in which the solute keeps its protons and ligands. Its vibrations are from one-sided differences of DFT's forces, less the potential's estimate of their anharmonic error. A solute X has the chemical potential of X(H₂O)₁₂, less that of (H₂O)₁₂ at a twelfth of the liquid's concentration. One minimum so stands for the liquid's many arrangements. Bound waters may come off as it relaxes, which leaves more than 12 outer ones, and those further ones are subtracted at water's own chemical potential. The solute's conformation isn't searched again among the waters, so it may keep an inner hydrogen bond that they would really open. A free ligand, or an ion with only water's ligands, usually has the mean of two or three independent searches. Any CCSD(T) value with outer waters is ωB97M-V's, plus what CCSD(T) changes in the reaction without them, in which each proton is for this counted as H₃O⁺ less H₂O. There is none if a species has another form among the waters.", "free_energies": "All methods share the terms for nuclear motion: a rigid rotor with B3LYP-D4's unscaled harmonic vibrations, from differences of its forces, with Grimme's free-rotor entropy for modes under about 100 cm⁻¹. Small imaginary wavenumbers, which waters' nearly free turns often give, count as real. The terms include the spin's multiplicity and the symmetry number, which for a complex and its clusters is that of its donors on the nearest ideal polyhedron, halved if it's chiral and its ligand isn't. A linear complex has the whole molecule's, if that is larger. Other forms, conformers and orbital degeneracy aren't counted. Solutes are at 1 mol/L, and water is the pure liquid.", "energies": "Final energies are single points by PySCF, in the def2-TZVPD basis with density fitting, in SMD's continuum of water at 25 °C, with SMD18's radii for Br and I and at least 2 Å for each metal. Elements past Kr have def2's scalar-relativistic core potentials, and there is no other relativity, no spin–orbit coupling and no counterpoise correction. The second continuum is C-PCM, with 1.2 times the van der Waals radii (1.32 Å for H, and at least 2.4 Å for metals) and no surface tensions. The values in a vacuum are on the same structures. There most ions with two or more negative charges don't bind their last electrons, which only the basis holds in. Open shells are unrestricted. Several fillings of the centre's open shell were tried where its levels lie close. ", "water": "With outer waters, a water molecule's chemical potential is the step from (H₂O)₁₂ to (H₂O)₁₃, by the means of about 16 searches of each. Without them, it's that of one molecule in the continuum, at 55.34 mol/L.", "protons": "With outer waters, the proton's chemical potential is calculated, as the step from (H₂O)₁₂ to H⁺(H₂O)₁₂. Without them it isn't calculated: its hydration free energy is −1112.5 kJ/mol, which Tissandier and colleagues derived from measurements (as given by Kelly, Cramer and Truhlar, J. Phys. Chem. B 111, 408).", "electrons": "The electron is at the standard hydrogen electrode, with H₂ gas at 1 bar calculated in the same method.", "properties": "Charges, spins and Wiberg's bond orders are of ωB97M-V's orbitals in SMD, in intrinsic atomic orbitals that are built on the free atoms' Hartree–Fock orbitals. The frontier levels are that calculation's too, where the lowest empty one is often a diffuse state, and the dipole is about the centre of mass.", "tests": "Of 464 species that were searched again with twice the starts, 13 came out over 14 kJ/mol lower with outer waters, which is 2.5 powers of ten in a constant, and 13 as much higher. The largest fall was 25 kJ/mol. Of 925 searches of outer waters on ions that had several, 1 ended over 25 kJ/mol above their middle one, or the lower of two. Such a stray is left out, but wouldn't be noticed in a complex with a ligand, which nearly always has only one. In 189 reactions with no outer waters, ωB97M-V/def2-QZVPPD was 2.9 kJ/mol from the main method on average (4.2% of their free energies' mean size). In 189 reactions with no outer waters, ωB97M-V by Psi4 was 0.9 kJ/mol from the main method on average (1.3% of their free energies' mean size).", "runs": "The runs below include those on rival forms, whose warnings needn't apply to the forms that are used."}, "results": [{"model": "with 12 outer waters", "equation": "[Ru(C₃H₄N₂)(H₂O)₅]³⁺ + e⁻ ⇌ [Ru(C₃H₄N₂)(H₂O)₅]²⁺", "known_error": "Against 76 potentials that were measured, or follow from measured constants, ωB97M-V's values with 12 outer waters were 0.20 V off on average (34% of their mean size), with a mean error of +0.12. The other methods' average misses were: PBE0-D3(BJ) 0.19, r²SCAN-D4 0.31, CCSD(T) 0.08 (on 12). Between like-charged cases that differ only in the ion or the ligand, the 104 changes were off by 35% of their measured mean size, and 96% of the 83 of 0.2 V or more had the right sign. Within one oxidation state, the 46 changes were off by 14% of their measured mean size, and 100% of the 35 of 0.2 V or more had the right sign. The check of ωB97M-V, whose marks were 0.3 V, 50% and 85%, was passed. For the 11 with this case's charges, the mean error was +0.10, with a standard deviation of 0.11. For the 5 with this ion, the mean error was +0.05, with a standard deviation of 0.07. Too few have this ligand to give an error for those.", "scatter": "Independent searches of one solute's outer waters scatter by about 6 kJ/mol, which here is a standard deviation of about 0.08 in the value.", "standard potential against the hydrogen electrode, in V": {"ωB97M-V": 0.4, "PBE0-D3(BJ)": 0.24, "r²SCAN-D4": -0.02}, "agreement": "The 3 methods differ in sign, and span 0.42, or 105% of ωB97M-V's value. They share the structures and the model of the water, whose errors aren't in that spread."}, {"model": "with no outer waters", "equation": "[Ru(C₃H₄N₂)(H₂O)₅]³⁺ + e⁻ ⇌ [Ru(C₃H₄N₂)(H₂O)₅]²⁺", "known_error": "Against 76 potentials that were measured, or follow from measured constants, ωB97M-V's values with no outer waters were 0.47 V off on average (83% of their mean size), with a mean error of +0.43. The other methods' average misses were: PBE0-D3(BJ) 0.36, r²SCAN-D4 0.27, LC-ωPBE-D3(BJ) 0.44, CCSD(T) 0.29 (on 12). Between like-charged cases that differ only in the ion or the ligand, the 104 changes were off by 29% of their measured mean size, and 99% of the 83 of 0.2 V or more had the right sign. Within one oxidation state, the 46 changes were off by 18% of their measured mean size, and 100% of the 35 of 0.2 V or more had the right sign. The check of ωB97M-V, whose marks were 0.3 V, 50% and 85%, was missed. For the 11 with this case's charges, the mean error was +0.71, with a standard deviation of 0.29. For the 5 with this ion, the mean error was +0.47, with a standard deviation of 0.24. Too few have this ligand to give an error for those.", "standard potential against the hydrogen electrode, in V": {"ωB97M-V": 1.03, "PBE0-D3(BJ)": 0.72, "r²SCAN-D4": 0.47, "LC-ωPBE-D3(BJ)": 0.74}, "agreement": "The 4 methods agree in sign, and span 0.56, or 54% of ωB97M-V's value. They share the structures and the model of the water, whose errors aren't in that spread.", "in_another_continuum": {"ωB97M-V in C-PCM": 1.62}}], "free_energy's_parts_kJ_per_mol, with H₂ as the reductant": {"ωB97M-V energy in a vacuum": 55.1, "ωB97M-V SMD solvation": 986.7, "the protons' cited hydration": -1112.5, "B3LYP-D4 nuclear motion, with spin and symmetry": -28.9, "total with no outer waters": -99.6, "ωB97M-V change to the model with outer waters": 61.4, "total with 12 outer waters": -38.1}, "species": [{"species": "[Ru(C₃H₄N₂)(H₂O)₅]³⁺", "spin": "doublet", "spins_tried": ["doublet"], "ωB97M-V_⟨S²⟩": 0.754, "coordination_number": 6, "shape": "octahedral", "opposite_each_other": ["H₂O and H₂O", "H₂O and H₂O", "H₂O and ring N of C₃H₄N₂"], "bonds_to_the_centre": [{"donor": "ring N of C₃H₄N₂", "B3LYP-D4_lengths_Å": [1.984], "ωB97M-V_bond_orders": [0.58]}, {"donor": "H₂O", "B3LYP-D4_lengths_Å": [2.038, 2.039, 2.08, 2.093, 2.098], "ωB97M-V_bond_orders": [0.4, 0.4, 0.33, 0.34, 0.33]}], "ωB97M-V_charges_e": {"Ru": 1.39, "C₃H₄N₂": 0.4, "H₂O, on average": 0.24}, "ωB97M-V_spin_on_the_centre": 0.89, "the_ligands'_movable_protons_are_on": {"ring N": 1}, "most_positive_proton": {"on": "O", "ωB97M-V_charge_e": 0.458, "B3LYP-D4_bond_length_Å": 0.975}, "ωB97M-V_levels_eV": {"highest filled": -10.057, "lowest empty": -1.973}, "ωB97M-V_dipole_D": 9.95, "ωB97M-V_SMD_solvation_energy_kJ_per_mol": -1834.4, "B3LYP-D4_zero_point_energy_kJ_per_mol": 534.7, "symmetry_number": 4, "searched": {"relaxations by the learned potential": 704, "constitutions ranked by DFT": 12, "forms that DFT began to relax": 10}, "B3LYP-D4_harmonic_wavenumbers_cm⁻¹": "25 66 78 135 140 162 169 174 184 198 202 213 217 234 244 246 295 309 377 430 437 443 455 479 527 552 595 632 649 660 684 763 790 790 843 872 889 910 914 951 969 1067 1077 1132 1208 1290 1380 1439 1536 1548 1591 1600 1606 1622 1627 3271 3281 3290 3551 3690 3695 3700 3708 3710 3767 3771 3773 3778 3787", "B3LYP-D4_atoms_Å": "Ru 0.000 0.000 0.000; C 2.865 0.448 2.920; C 3.278 -0.819 2.493; C 2.401 -1.164 1.466; N 1.506 -0.168 1.281; N 1.810 0.800 2.174; H 3.247 1.110 3.695; H 4.106 -1.405 2.881; H 2.359 -2.060 0.853; O 1.218 0.820 -1.413; O -1.601 0.182 -1.315; O 0.423 -1.892 -0.788; O -1.273 -0.819 1.367; O -0.382 1.908 0.782; H 0.178 -2.633 -0.205; H -1.959 -0.242 1.750; H 1.642 1.672 -1.200; H -0.286 2.633 0.137; H -1.894 1.082 -1.543; H 1.252 1.654 2.204; H 1.902 0.242 -1.797; H -0.010 -2.073 -1.641; H -1.696 -1.664 1.128; H -1.269 2.012 1.171; H -1.588 -0.336 -2.139", "its_clusters_with_outer_waters": [{"hydrogen_bonds_given_to_the_outer_waters": 10, "hydrogen_bonds_taken_from_them": 0, "ωB97M-V_charge_on_them_e": 0.88, "B3LYP-D4_bonds_to_the_centre_Å": {"ring N of C₃H₄N₂": [2.011], "H₂O": [2.037, 2.045, 2.051, 2.105, 2.107]}, "ωB97M-V_chemical_potential_less_that_with_no_outer_waters_kJ_per_mol": -86.8}], "the_first_cluster's_B3LYP-D4_atoms_Å": "Ru 0.000 0.000 0.000; C 1.613 0.367 3.793; C 2.181 -0.878 3.515; C 1.746 -1.200 2.225; N 0.962 -0.213 1.753; N 0.894 0.726 2.719; H 1.672 1.010 4.668; H 2.824 -1.467 4.164; H 1.946 -2.075 1.614; O 1.696 0.732 -0.859; O -1.023 0.193 -1.760; O 0.587 -1.934 -0.595; O -1.709 -0.786 0.818; O -0.632 1.884 0.695; H -0.213 -2.470 -0.810; H -2.449 -0.112 0.861; H 1.784 1.684 -1.183; H -0.455 2.675 0.110; H -1.362 1.107 -2.015; H 0.351 1.573 2.541; H 2.043 0.135 -1.572; H 1.160 -1.899 -1.402; H -2.009 -1.591 0.326; H -1.619 1.859 0.828; H -0.656 -0.223 -2.586; O -4.603 1.892 3.215; H -4.660 2.840 3.417; H -5.525 1.588 3.216; O -0.498 1.943 -4.876; H -1.039 2.231 -4.110; H 0.368 2.395 -4.769; O 4.398 4.112 -0.709; H 5.188 3.606 -0.959; H 4.602 5.024 -0.972; O -4.452 2.276 -1.390; H -4.995 3.073 -1.278; H -5.025 1.646 -1.856; O -1.919 2.540 -2.506; H -2.849 2.545 -2.184; H -1.427 3.190 -1.952; O -0.259 3.982 -0.887; H 0.663 3.833 -1.230; H -0.287 4.872 -0.506; O 2.049 3.083 -4.528; H 2.728 2.515 -4.928; H 2.176 3.951 -4.943; O 2.088 3.143 -1.778; H 2.142 3.142 -2.764; H 2.942 3.509 -1.439; O -0.037 -0.584 -4.127; H -0.525 -1.215 -4.677; H -0.193 0.323 -4.518; O 2.133 -1.188 -2.665; H 1.465 -1.011 -3.374; H 2.921 -1.560 -3.088; O -1.926 -2.986 -0.731; H -2.134 -3.860 -0.365; H -2.438 -2.920 -1.553; O -3.233 1.343 0.921; H -3.741 1.650 0.135; H -3.766 1.561 1.724"}, {"species": "[Ru(C₃H₄N₂)(H₂O)₅]²⁺", "spin": "singlet", "spins_tried": ["singlet"], "coordination_number": 6, "shape": "octahedral", "opposite_each_other": ["H₂O and H₂O", "H₂O and H₂O", "H₂O and ring N of C₃H₄N₂"], "bonds_to_the_centre": [{"donor": "ring N of C₃H₄N₂", "B3LYP-D4_lengths_Å": [2.029], "ωB97M-V_bond_orders": [0.47]}, {"donor": "H₂O", "B3LYP-D4_lengths_Å": [2.134, 2.137, 2.138, 2.139, 2.175], "ωB97M-V_bond_orders": [0.29, 0.29, 0.29, 0.29, 0.24]}], "ωB97M-V_charges_e": {"Ru": 0.91, "C₃H₄N₂": 0.23, "H₂O, on average": 0.17}, "the_ligands'_movable_protons_are_on": {"ring N": 1}, "most_positive_proton": {"on": "O", "ωB97M-V_charge_e": 0.437, "B3LYP-D4_bond_length_Å": 0.972}, "ωB97M-V_levels_eV": {"highest filled": -8.144, "lowest empty": 0.381}, "ωB97M-V_dipole_D": 9.28, "ωB97M-V_SMD_solvation_energy_kJ_per_mol": -847.7, "B3LYP-D4_zero_point_energy_kJ_per_mol": 525.9, "symmetry_number": 4, "searched": {"relaxations by the learned potential": 528, "constitutions ranked by DFT": 15, "forms that DFT began to relax": 5}, "B3LYP-D4_harmonic_wavenumbers_cm⁻¹": "29 74 82 100 106 110 115 128 131 134 143 170 170 176 189 243 265 281 362 379 390 394 398 516 550 555 570 579 580 632 649 687 704 707 718 748 768 868 920 921 962 1052 1067 1138 1188 1287 1394 1452 1508 1562 1594 1595 1600 1608 1610 3261 3270 3281 3591 3727 3727 3732 3733 3737 3797 3799 3801 3802 3808", "B3LYP-D4_atoms_Å": "Ru 0.000 0.000 0.000; C -0.091 -3.424 -2.384; C 0.886 -2.764 -3.116; C 1.077 -1.537 -2.449; N 0.269 -1.460 -1.382; N -0.430 -2.613 -1.357; H -0.566 -4.395 -2.511; H 1.394 -3.118 -4.009; H 1.753 -0.717 -2.681; O -0.859 1.253 -1.498; O 0.851 -1.228 1.530; O -1.943 -0.796 0.396; O 1.938 0.801 -0.418; O -0.308 1.602 1.439; H -0.427 1.182 -2.366; H 2.202 1.510 0.191; H -2.646 -0.379 -0.131; H -1.105 1.492 1.985; H 0.565 -0.976 2.424; H -1.139 -2.753 -0.640; H 0.418 1.720 2.073; H -2.229 -0.710 1.321; H -0.825 2.199 -1.275; H 0.641 -2.174 1.456; H 2.653 0.145 -0.367", "its_clusters_with_outer_waters": [{"hydrogen_bonds_given_to_the_outer_waters": 11, "hydrogen_bonds_taken_from_them": 5, "ωB97M-V_charge_on_them_e": 0.52, "B3LYP-D4_bonds_to_the_centre_Å": {"ring N of C₃H₄N₂": [2.028], "H₂O": [2.148, 2.152, 2.158, 2.159, 2.193]}, "ωB97M-V_chemical_potential_less_that_with_no_outer_waters_kJ_per_mol": -32.5}], "the_first_cluster's_B3LYP-D4_atoms_Å": "Ru 0.000 0.000 0.000; C -0.172 -2.892 -3.025; C 1.035 -3.298 -2.470; C 1.265 -2.402 -1.406; N 0.261 -1.518 -1.320; N -0.601 -1.829 -2.309; H -0.751 -3.270 -3.865; H 1.664 -4.125 -2.788; H 2.093 -2.357 -0.703; O -0.253 1.368 -1.650; O 0.273 -1.372 1.635; O -2.127 -0.354 0.098; O 2.111 0.380 -0.129; O -0.250 1.635 1.440; H 0.517 1.234 -2.260; H 2.311 1.347 0.003; H -2.543 -0.096 -0.767; H -1.084 1.518 1.955; H -0.416 -1.278 2.337; H -1.434 -1.248 -2.465; H 0.501 1.705 2.084; H -2.529 0.202 0.806; H -0.192 2.302 -1.331; H 0.174 -2.320 1.346; H 2.574 -0.069 0.620; O -2.778 -2.815 1.122; H -2.637 -1.973 0.625; H -3.662 -3.131 0.884; O 2.837 -0.671 2.248; H 3.492 -1.329 2.581; H 1.959 -1.113 2.215; O 2.018 0.639 -2.934; H 2.331 0.402 -2.036; H 2.623 1.333 -3.237; O 2.020 1.838 2.901; H 2.422 0.937 2.826; H 2.076 2.090 3.834; O -2.634 0.239 -2.427; H -1.896 0.884 -2.397; H -3.381 0.655 -2.919; O -4.769 1.294 -3.799; H -4.544 1.570 -4.702; H -5.154 2.087 -3.392; O -1.886 -1.449 3.342; H -2.340 -2.076 2.731; H -1.863 -1.877 4.211; O 2.655 2.970 0.412; H 2.518 2.791 1.367; H 1.832 3.421 0.130; O -0.296 -3.944 1.000; H -0.043 -4.153 0.087; H -1.254 -3.712 0.955; O -2.665 0.964 2.425; H -2.522 0.148 2.963; H -3.394 1.455 2.832; O 4.743 -2.426 3.187; H 5.114 -2.994 2.493; H 4.404 -3.047 3.851; O 0.019 3.685 -0.290; H -0.550 4.469 -0.264; H -0.237 3.117 0.477"}], "run_times": ["a search by a learned potential (OrbMol-v2, with a cheap continuum), with single points by B3LYP-D4 in C-PCM water in PySCF, 4 runs (3 to 25 atoms): 18 to 487 s each on 8 vCPUs (AMD EPYC).", "relaxation of the likeliest forms by B3LYP-D4 in C-PCM water, in PySCF, 2 runs (25 atoms): 1,352 to 1,918 s each on 16 vCPUs (AMD EPYC, Intel Xeon).", "a search by a learned potential (OrbMol-v2, with a cheap continuum), with single points and forces by B3LYP-D4 in C-PCM water in PySCF, 4 runs (25 atoms): 364 to 806 s each on 8 vCPUs (AMD EPYC, Intel Xeon).", "relaxation of the likeliest forms by B3LYP-D4 in C-PCM water, in PySCF (3 atoms): 17 s on 4 vCPUs (AMD EPYC).", "vibrations by B3LYP-D4 in C-PCM water, in PySCF, 2 runs (2 to 3 atoms): 5 to 7 s each on 4 vCPUs (AMD EPYC).", "def2-TZVPD single points in PySCF, in four functionals in SMD water, and in ωB97M-V also in C-PCM and a vacuum, 10 runs (2 to 25 atoms): 5 to 1,514 s each on 4 vCPUs (AMD EPYC, Intel Xeon).", "vibrations by B3LYP-D4 in C-PCM water, in PySCF, 2 runs (25 atoms): 642 to 996 s each on 16 vCPUs (AMD EPYC, Intel Xeon).", "a search of outer waters by a learned potential (OrbMol-v2, with a cheap continuum), 2 runs (61 atoms): 702 to 1,535 s each on 32 vCPUs (AMD EPYC, Intel Xeon).", "relaxation with outer waters by B3LYP-D4 in C-PCM water, in PySCF (61 atoms): 1,713 s on 32 vCPUs (Intel Xeon).", "vibrations with outer waters by B3LYP-D4 in C-PCM water, in PySCF, 8 runs (61 atoms): 1,630 to 2,361 s each on 32 vCPUs (AMD EPYC, Intel Xeon).", "def2-TZVPD single points in PySCF, in three functionals in SMD water, 2 runs (61 atoms): 1,335 to 1,459 s each on 32 vCPUs (AMD EPYC).", "relaxation of the likeliest forms by B3LYP-D4 in C-PCM water, in PySCF (25 atoms): 729 s on 8 vCPUs (AMD EPYC).", "relaxation with outer waters by B3LYP-D4 in C-PCM water, in PySCF (61 atoms): 1,029 s on 16 vCPUs (Intel Xeon).", "relaxation by B3LYP-D4 in C-PCM water, in PySCF (2 atoms): 17 s on 4 vCPUs (AMD EPYC)."]}